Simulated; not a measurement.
{"formula": "FeNi5Cu2", "space_group": "I4/mmm", "property": "plasma frequency and Fermi velocity", "method": {"name": "r²SCAN", "program": "The DFT code and BoltzTraP2 26.3.1", "known_error": "In our tests on 28 metals, its plasma frequencies missed the measured ones by 13% in the median and were mostly too high, most of all in the magnets Fe and FeSn, at 1.7 and 2.6 times the measured."}, "notes": ["BoltzTraP2 interpolated the bands from 1470 irreducible k-points. The sums over the Fermi surface are at 300 K, without spin–orbit coupling. The plasma frequency is Drude's, unscreened. All electrons are taken to have one mean free path λ, which isn't calculated. Correlations that make electrons heavier are left out.", "These are the figures of the magnetic order that is given, and can change much with that order.", "The remaining notes are on the crystal's structure and ground state.", "r²SCAN puts the magnetic metals Cr, Fe and Co too low in energy beside many of their compounds, so one that has been made can seem unstable, most of all where that element is among its competing phases.", "r²SCAN can give a metal moments that are too large, or that the real one lacks, and can choose the wrong order."], "values": {"plasma_frequency_eV": 5.84, "rms_fermi_velocity_1e5_m_per_s": 5.22, "resistivity_times_mean_free_path_1e-16_ohm_m2": 9.63, "lowest_plasma_frequency_eV": 5.79, "highest_plasma_frequency_eV": 5.94, "resistivity_times_mean_free_path_along_best_axis_1e-16_ohm_m2": 9.3, "resistivity_times_mean_free_path_along_worst_axis_1e-16_ohm_m2": 9.8, "spin_polarisation_of_current_percent": 70}, "structure": {"cell": {"a": 3.552, "c": 13.81}, "sites": [["Fe", "2a", 0, 0, 0], ["Ni", "2b", 0, 0, 0.5], ["Ni", "8g", 0, 0.5, 0.1226], ["Cu", "4e", 0, 0, 0.2505]], "relaxed_in": "r²SCAN", "starting_structure": "a calculated one from the Alexandria database"}, "ground_state": {"method": "r²SCAN", "program": "dft", "energy_above_hull_meV_per_atom": 32, "magnetic_order": "ferromagnetic"}, "notes_on_the_results": {"notes": ["The plasma frequency is 5.79 eV in the ab plane and 5.94 along c, with a root mean square of 5.84.", "The resistivity times λ is 9.80 × 10⁻¹⁶ Ω m² in the ab plane and 9.30 along c, with a harmonic mean of 9.63.", "The mean plasma frequency is 5.38 eV for the majority spin and 2.27 eV for the minority spin, which add in squares. In these sums the two spins have 0.15 and 0.37 states per eV and atom, with root-mean-square velocities of 8.97 and 2.41 × 10⁵ m/s. With one relaxation time, the current's spin polarisation is 70%, in favour of the majority spin."]}, "run_times": {"this_property": ["r²SCAN single point with band energies, 11 runs (8 atoms, 1,024 k-points, spin-polarised): from 17 s (bands at 100 k-points) to 28 s (bands at 320 k-points) on 16 vCPUs (AMD EPYC), summing to 3.7 min.", "BoltzTraP2, band interpolation and Boltzmann transport, 4 runs (8 atoms, 18 bands): from 38 s (212 irreducible k-points) to 65 s (1,470 irreducible k-points) on 4 vCPUs (AMD EPYC), summing to 3.3 min.", "Together these used 72 vCPU-minutes."]}}